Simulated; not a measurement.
{"formula": "LaAgSn2", "space_group": "P4/nmm", "property": "Mössbauer parameters", "of": {"nucleus": "119Sn"}, "method": {"name": "r²SCAN", "program": "dft", "known_error": "In our tests its isomer shifts missed 27 measured ones by 0.12 mm/s on average, and its splittings were typically a quarter off, and too large for tin(II)."}, "notes": ["The parameters are for atoms at rest. Velocities are for the γ ray of 23.87 keV. The splitting has the sign of eQVzz, for the excited level's tabulated quadrupole moment Q of −132 mb (Stone, IAEA, INDC(NDS)-0833, 2021). A site's number counts its element's sites in the structure's order.", "The isomer shift is against CaSnO₃ or SnO₂, from the density at the nucleus by a straight line that is fitted to the measured shifts of 27 sites. How well it ranks similar crystals hasn't been tested.", "Spin–orbit coupling is left out, which can move the gradients at and beside Sn. In our tests it moved some heavy elements' by next to nothing, and Bi's in Bi₂Se₃ by over half."], "structure": {"origin_choice": 2, "cell": {"a": 4.572, "c": 10.172}, "sites": [["La", "2c", 0.25, 0.25, 0.2451], ["Ag", "2a", 0.75, 0.25, 0], ["Sn", "2b", 0.75, 0.25, 0.5], ["Sn", "2c", 0.25, 0.25, 0.8276]], "relaxed_in": "r²SCAN", "starting_structure": "a calculated one from the Alexandria database"}, "values": {"sites": {"Sn1": {"isomer_shift_mm_per_s": 2.31, "quadrupole_splitting_mm_per_s": 1.43, "Vzz_1e21_V_per_m2": -17.3, "asymmetry": 0, "Vzz_axis": "along c"}, "Sn2": {"isomer_shift_mm_per_s": 2.15, "quadrupole_splitting_mm_per_s": -1.57, "Vzz_1e21_V_per_m2": 19.0, "asymmetry": 0, "Vzz_axis": "along c"}}, "mean_isomer_shift_mm_per_s": 2.23}, "ground_state": {"method": "r²SCAN", "program": "dft", "energy_above_hull_meV_per_atom": 85, "magnetic_order": "none"}, "notes_on_the_results": {"notes": ["By Löwdin's projections, Sn1's valence shell holds 1.51 s and 2.57 p electrons, of which the p orbital along the axis of Vzz holds 1.00 electrons, and the two across it 0.78 each on average; Sn2's valence shell holds 1.50 s and 2.99 p electrons, of which the p orbital along the axis of Vzz holds 0.88 electrons, and the two across it 1.06 each on average. These counts move charge from anions to cations, so they compare only between sites with like neighbours, and to about 0.03 electron. In our tests such counts followed large changes of a gradient, but not always those of about 10%. In a few test crystals an s electron was worth about +3.6 mm/s of shift, and a p electron −0.4."]}, "run_times": {"this_property": ["r²SCAN single point with electric field gradients (8 atoms, 1,960 k-points): 19 s on 16 vCPUs (Intel Xeon).", "r²SCAN single point with electric field gradients (8 atoms, 968 k-points): 70 s on 4 vCPUs (Intel Xeon).", "r²SCAN single point (8 atoms, 432 k-points): 48 s on 4 vCPUs (Intel Xeon).", "Together these used 13 vCPU-minutes."]}}